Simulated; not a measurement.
{"title": "Selective deposition: binding and first reactions of MoCl₅ [molybdenum pentachloride] on β-Si₃N₄(0001) with 6.0 Si–H and 6.0 NH per nm²", "notation": "A star marks what is bound to the surface.", "series": [{"series": "Selective deposition: MoCl₅ [molybdenum pentachloride] on each surface", "what_changes": "the surface"}, {"series": "Selective deposition: each precursor on β-Si₃N₄(0001) with 6.0 Si–H and 6.0 NH per nm²", "what_changes": "the precursor"}], "method": {"slab": "The slab was cut from the bulk crystal, with five atomic planes. Its lowest layers are held at the bulk's places, and their cut bonds are capped with H. Its top was annealed with the learned potential PET-MAD-S 1.6, and r²SCAN+rVV10 then chose among several forms. For this record DFT relaxed all but the 60 held atoms of the slab's 141 (Si₄₅N₆₀H₃₆), in a periodic cell of 13.16 by 13.16 Å at 120° (1.50 nm²) that is 27.5 Å high.", "dft": "Plane-wave PAW DFT, with a cutoff of 510 eV (around which the plane waves fade out), the Γ point alone, Gaussian smearing of 0.01 eV and a dipole correction. Each gas is one molecule in a box, at the same cutoff. Structures were converged on r²SCAN+rVV10's own forces, to 0.03 eV/Å unless a doubt says otherwise, by our optimiser, in which a learned potential only chooses the next point. Each energy is then a single point with a search for lower electronic states, magnetic ones included. The values in HSE06-D3(BJ), optB88-vdW, rev-vdW-DF2 and ωB97M-V are such single points on r²SCAN+rVV10's structures, and not those methods' own minima or saddles. ωB97M-V was run only where r²SCAN+rVV10 gives the slab a gap of over 1.2 eV in all the states concerned.", "search_for_poses": "Poses of the whole molecule were proposed by the learned potential PET-MAD-S 1.6.0 and another learned potential, from 208 starts and by brief heating. DFT relaxed 6 of the lowest. The bound state is the lowest that stayed whole, of those and of the reactions' own starts, and a lower one may exist.", "search_for_reactions": "The sorts of reaction were chosen by rule, from the molecule's groups and the face's sites. Each was searched with the potential PET-MAD (PET-MAD-S 1.6, learned from r²SCAN without spin), with D3(BJ) added, from many docked starts at a few sites of each kind and from the lowest poses, by climbing from half-made bonds and by driving them. A second search with a learned potential proposed further paths. DFT followed the likeliest paths of the likeliest sorts, going by their tops and by how firmly their products are held. A product is its own path's, where one was joined, and a lower one may lie at another site. A saddle has a negative curvature in DFT, and was followed down on both sides. No barrier was searched for between the gas, the bound state and a path's own start. A lower path, or another reaction altogether, may exist.", "warnings": "The optimiser's points go through the program's interface for dynamics, which can warn of a trajectory's energy whenever the search jumps to an unrelated structure. A real change of electronic state at a given structure shows against its single point, and is then listed as a doubt.", "states": "All of these are r²SCAN+rVV10's, unless a key names another method. An atom's number is its place in the cell, and a bonded neighbour is any atom within about 1.3 times the sum of the covalent radii, which at a saddle can be a mere contact. Energies count from the surface before the step, with any arriving gas far away. An imaginary wavenumber is from DFT's curvature along a direction that the optimiser's model gave, so its size is a lower limit. Atoms' moments are Hirshfeld's. A slab's gap and edges are those of the whole thin slab at its k-points, surface states and underside included, so they aren't the material's own. Where a molecule has no bound empty level, its LUMO is a state of its box. The dipole is the whole cell's, and is positive where its positive end is on top. Lists of vibrations hold the other atoms still, and so can give a smaller imaginary one. Positions are those of the molecule and the atoms that hold it, with the vacuum along +z."}, "known_errors": ["This method's transition states missed our check against measurements: r²SCAN+rVV10 put 18 of 19, mostly of small molecules on silicon and metals, lower against the gas than experiments do, and was off by 0.38 eV on average (76% of their mean size, or 3.7 decades in a rate at 250 °C), and rev-vdW-DF2 by 0.30 eV (59%). A second check judged r²SCAN+rVV10's mean errors by pass marks that we fixed beforehand. Its measurements are mostly of small molecules, and its desorptions mostly of weakly bound ones, near 200 K. The 55 free-energy barriers to desorption from metals were 22% off, mostly too high, which passes, but is no better than guessing one value for all (rev-vdW-DF2 was 30% off, mostly too low, and misses). Without Au and Ag r²SCAN+rVV10's error is 32%, which would miss. The 31 on bare oxides and graphite were 18% off, which passes (rev-vdW-DF2 was 29% off, and misses). The 20 prefactors of desorption were 1.5 decades off, mostly too high, which only just passes, but is no better than guessing one value for all. The 16 free-energy barriers to a first reaction on metals were 26% off, mostly too low, which misses (rev-vdW-DF2 was 26% off, mostly too low, and misses). The 14 free-energy barriers to a layer's decomposition on metals were 51% off, mostly too high, which misses, and is no better than guessing one value for all (rev-vdW-DF2 was 50% off, and misses). The worst was four times too high, in a perfect layer that left its fragments no free site, and 3 more layers gave no value. The 10 chances that a precursor reacts at a collision were 4.2 decades off, too high in 8, which misses, and is no better than guessing one value for all (rev-vdW-DF2 was 4.0 decades off, too high in 8, and misses). About half of those references are our estimates from the dose that saturates a face, whereas the calculation is for its best site. The 12 chances that H₂ or CH₄ reacts at a collision with a metal were 1.6 decades off, too high in 12, which passes (rev-vdW-DF2 was 1.0 decades off, too high in 10, and passes). The 43 full layers' densities were 27% off, which misses. On metals the outcome was right for 42 of 43 molecules that react on heating, and 18 of 27 that leave whole, which misses. Another 5 of its slowest cases hadn't ended. No rate was checked for a precursor of Mo, Ru or Hf, on a native oxide, or for any precursor on a layer.", "In r²SCAN+rVV10, 39 bound states moved by 0.02 eV on average (1% of the binding), and by 0.2 eV at most. The tops of 34 fastest reactions moved by 0.11 eV (11% of the barrier): four were lower by 0.1 to 0.5 eV, and three were higher, the worst by 0.8 and 1.2 eV. Once a slower reaction's top fell by 0.5 eV, which made it the fastest. Both searches share their potentials and their rules for sites, so they can miss the same path.", "Outside the rates, energies are electronic ones, extrapolated to no smearing, with no zero-point, thermal or entropy terms and no spin–orbit coupling. They hold for this slab and coverage, and the slab's size wasn't varied for this case.", "The face is one ideal slab, without steps, defects or impurities other than any that its description names, and it carries one such molecule in each cell.", "These are calculated steps on ideal slabs, and no forecast of whether or where a film grows, even where the methods agree. A rule that we built on such steps called 22 of 50 published cases of selective deposition rightly (44%), where always saying “no selectivity” gets 25."], "doubts": ["The crystal's own narrow channels run straight through the slab, to its held back.", "Some of these results are doubtful; see the notes after them."], "binding": {"relaxed_poses_above_the_lowest_in_r²SCAN+rVV10_eV": "0.00, 0.17, 0.17, 0.17, 0.18, 0.18. These are the relaxations' own energies, before any search for a lower magnetic state."}, "reactions": [{"sort": "a swap of its Cl for the hydrogen of the face's Si–H", "equation": "Si–H* + MoCl₅ → Si–Cl* + MoHCl₄", "reacting_bonds": {"where_the_path's_search_began": "at a SiH bonded to three N", "bonds_to_form": ["Si91–Cl143", "Mo142–H139"], "bonds_to_break": ["Si91–H139"], "bonds_free_to_break_or_stay": ["Mo142–Cl143"]}, "outcome": "One saddle was found on the path.", "values": [{"quantity": "energy of the highest saddle, from the reactants apart", "eV": {"r²SCAN+rVV10": 0.3, "HSE06-D3(BJ)": -0.08, "optB88-vdW": 0.3, "rev-vdW-DF2": 0.41}, "agreement": "The slab's 4 methods with dispersion disagree on the sign, and span 0.49 eV, or 163% of r²SCAN+rVV10's value."}, {"quantity": "largest rise to a saddle on the path itself", "definition": "The energy of the saddle less that of the path's start.", "eV": {"r²SCAN+rVV10": 1.17, "HSE06-D3(BJ)": 0.98, "optB88-vdW": 1.27, "rev-vdW-DF2": 1.2}, "agreement": "The slab's 4 methods with dispersion span 0.29 eV, or 25% of r²SCAN+rVV10's value."}, {"quantity": "reaction energy with all the products on the surface, from the reactants apart", "eV": {"r²SCAN+rVV10": -0.8, "HSE06-D3(BJ)": -1.16, "optB88-vdW": -0.76, "rev-vdW-DF2": -0.63}, "agreement": "The slab's 4 methods with dispersion agree on the sign, and span 0.53 eV, or 66% of r²SCAN+rVV10's value."}, {"quantity": "reaction energy with the by-product in the gas, from the reactants apart", "eV": {"r²SCAN+rVV10": -0.32, "HSE06-D3(BJ)": -0.51, "optB88-vdW": -0.21, "rev-vdW-DF2": -0.23}, "agreement": "The slab's 4 methods with dispersion agree on the sign, and span 0.30 eV, or 94% of r²SCAN+rVV10's value."}, {"quantity": "desorption energy of the by-product, which includes the surface's relaxation afterwards, with no barrier searched for", "eV": {"r²SCAN+rVV10": 0.48, "HSE06-D3(BJ)": 0.65, "optB88-vdW": 0.55, "rev-vdW-DF2": 0.4}, "agreement": "The slab's 4 methods with dispersion agree on the sign, and span 0.25 eV, or 52% of r²SCAN+rVV10's value."}], "states": [{"state": "the path's start", "is": "a minimum", "energy_eV": -0.87, "lengths_Å": {"Si91–Cl143": 3.77, "Mo142–H139": 2.09, "Si91–H139": 1.54, "Mo142–Cl143": 2.28}, "bonded_neighbours_Å": {"Si91": "H139 1.54, N104 1.70, N94 1.71, N76 1.72", "H139": "Si91 1.54, Mo142 2.09", "Mo142": "H139 2.09, Cl147 2.24, Cl146 2.25, Cl143 2.28, Cl145 2.33, Cl144 2.35", "Cl143": "Mo142 2.28"}, "bader_charges_e": {"Si91": 3.13, "H139": -0.68, "Mo142": 2.05, "Cl143": -0.45, "sum over the atoms from the gas": -0.25}, "moments_muB": {"cell": 1.0, "Mo142": 0.91}, "gap_eV": {"r²SCAN+rVV10": 0.03, "HSE06-D3(BJ)": 0.53}, "dipole_e_Å": -0.67}, {"state": "the saddle", "is": "a saddle", "energy_eV": 0.3, "lengths_Å": {"Si91–Cl143": 2.35, "Mo142–H139": 1.72, "Si91–H139": 2.03, "Mo142–Cl143": 2.55}, "angles_deg": {"H139–Si91–Cl143": 62, "Mo142–Cl143–Si91": 93, "Si91–H139–Mo142": 144, "Cl143–Mo142–H139": 61}, "imaginary_wavenumber_per_cm": 109, "bonded_neighbours_Å": {"Si91": "N104 1.69, N94 1.70, N76 1.76, Cl143 2.35", "H139": "Mo142 1.72", "Mo142": "H139 1.72, Cl147 2.26, Cl145 2.27, Cl146 2.29, Cl144 2.34, Cl143 2.55", "Cl143": "Si91 2.35, Mo142 2.55"}, "bader_charges_e": {"Si91": 3.06, "H139": -0.27, "Mo142": 1.95, "Cl143": -0.63}, "moments_muB": {"cell": 1.0, "Mo142": 0.85}, "gap_eV": {"r²SCAN+rVV10": 0.69, "HSE06-D3(BJ)": 1.69}, "dipole_e_Å": -0.8}, {"state": "the path's end", "is": "a minimum", "energy_eV": -0.8, "lengths_Å": {"Si91–Cl143": 2.11, "Mo142–H139": 1.65, "Si91–H139": 4.09, "Mo142–Cl143": 3.46}, "bonded_neighbours_Å": {"Si91": "N104 1.69, N94 1.71, N76 1.72, Cl143 2.11", "H139": "Mo142 1.65", "Mo142": "H139 1.65, Cl147 2.22, Cl146 2.24, Cl145 2.28, Cl144 2.28", "Cl143": "Si91 2.11"}, "bader_charges_e": {"Si91": 3.17, "H139": -0.14, "Mo142": 1.89, "Cl143": -0.79}, "moments_muB": {"cell": 1.0, "Mo142": 0.81}, "gap_eV": {"r²SCAN+rVV10": 0.6, "HSE06-D3(BJ)": 1.51}, "dipole_e_Å": -0.37}, {"state": "the surface after the step", "is": "a minimum", "lengths_Å": {"Si91–Cl143": 2.09}, "bonded_neighbours_Å": {"Si91": "N104 1.70, N94 1.71, N76 1.73, Cl143 2.09", "Cl143": "Si91 2.09"}, "bader_charges_e": {"Si91": 3.18, "Cl143": -0.8}, "gap_eV": {"r²SCAN+rVV10": 4.61, "HSE06-D3(BJ)": 5.02}, "band_edges_from_the_vacuum_eV": {"r²SCAN+rVV10": {"highest_filled": -5.37, "lowest_empty": -0.75}, "HSE06-D3(BJ)": {"highest_filled": -5.94, "lowest_empty": -0.92}}, "dipole_e_Å": -0.2}, {"state": "the leaving gas", "is": "a molecule of MoHCl₄", "lengths_Å": {"Mo142–H139": 1.66}, "bonded_neighbours_Å": {"H139": "Mo142 1.66", "Mo142": "H139 1.66, Cl147 2.22, Cl146 2.22, Cl144 2.28, Cl145 2.28"}, "bader_charges_e": {"H139": -0.17, "Mo142": 1.91}, "moments_muB": {"molecule": 1.0, "Mo142": 0.79}, "homo_lumo_gap_eV": {"r²SCAN+rVV10": 0.92, "HSE06-D3(BJ)": 2.09}}], "vibrations_at_its_top": {"method": "r²SCAN+rVV10, harmonic, with imaginary wavenumbers written as negative", "moving_atoms": "H2Cl5MoNSi", "zero_point_energy_less_the_reactants_eV": -0.01, "wavenumbers_per_cm": [3417, 1597, 1140, 1048, 842, 783, 640, 622, 548, 518, 397, 395, 389, 385, 359, 329, 269, 221, 165, 157, 141, 133, 123, 105, 98, 75, 71, 50, 37, -101]}, "positions_Å": {"the saddle": "N76 0.22 5.23 11.64; Si91 1.25 5.14 13.06; N94 2.24 3.76 13.00; N104 2.15 6.57 12.99; H139 -0.39 5.72 14.10; Mo142 -1.04 5.91 15.68; Cl143 1.28 4.88 15.39; Cl144 -2.00 3.84 15.18; Cl145 -0.01 7.93 15.47; Cl146 -3.08 6.82 16.21; Cl147 -0.51 5.44 17.82", "the surface after the step": "N76 0.21 5.19 11.57; Si91 1.18 5.15 13.00; N94 2.21 3.79 13.13; N104 2.14 6.55 12.95; Cl143 0.14 5.16 14.81"}}, {"sort": "exchange of its Cl with the face's Si–H", "equation": "Si–H* + MoCl₅ → Si–MoCl₄* + HCl", "outcome": "DFT's search first gave no path. All the structures that it had calculated, on any proposed path, were then linked to their near neighbours. The top that is given is the highest structure on the lowest such chain from the whole molecule to a product of this sort, perhaps at another site. That product lies at about +0.2 eV in r²SCAN+rVV10, but the products that are given are the first search's. Any doubts or notes on a saddle or a path are the first search's.", "doubts": ["Its top is the highest structure on the lowest way through all that DFT's search calculated, and may be no true saddle."], "values": [{"quantity": "energy of the approximate top, from the reactants apart", "eV": {"r²SCAN+rVV10": 0.56, "HSE06-D3(BJ)": 0.21, "optB88-vdW": 0.5, "rev-vdW-DF2": 0.61}, "agreement": "The slab's 4 methods with dispersion agree on the sign, and span 0.40 eV, or 71% of r²SCAN+rVV10's value."}, {"quantity": "reaction energy with the by-product in the gas, from the reactants apart", "eV": {"r²SCAN+rVV10": 0.32, "HSE06-D3(BJ)": -0.14, "optB88-vdW": 0.24, "rev-vdW-DF2": 0.35}, "agreement": "The slab's 4 methods with dispersion disagree on the sign, and span 0.49 eV, or 153% of r²SCAN+rVV10's value."}], "states": [{"state": "the approximate top", "lengths_Å": {"H134–Cl143": 1.43, "Mo142–Si86": 2.93, "Si86–H134": 2.1, "Mo142–Cl143": 2.7}, "bonded_neighbours_Å": {"Si86": "N97 1.69, N95 1.72, N80 1.73, Mo142 2.93", "H134": "Cl143 1.43, Mo142 2.15", "Mo142": "H134 2.15, Cl147 2.25, Cl146 2.27, Cl145 2.30, Cl144 2.35, Cl143 2.70, Si86 2.93", "Cl143": "H134 1.43, Mo142 2.70"}, "bader_charges_e": {"Si86": 2.59, "H134": 0.16, "Mo142": 1.77, "Cl143": -0.38}, "moments_muB": {"cell": 1.0, "Mo142": 0.98}, "gap_eV": {"r²SCAN+rVV10": 0.56, "HSE06-D3(BJ)": 1.52}, "dipole_e_Å": -0.82}, {"state": "the surface after the step", "is": "a minimum", "lengths_Å": {"Mo142–Si86": 2.6}, "bonded_neighbours_Å": {"Si86": "N97 1.70, N80 1.73, N95 1.73, Mo142 2.60", "Mo142": "Cl147 2.24, Cl146 2.26, Cl145 2.32, Cl143 2.36, Si86 2.60"}, "bader_charges_e": {"Si86": 2.61, "Mo142": 1.58}, "moments_muB": {"cell": 1.0, "Mo142": 0.85}, "gap_eV": {"r²SCAN+rVV10": 0.18, "HSE06-D3(BJ)": 1.09}, "band_edges_from_the_vacuum_eV": {"r²SCAN+rVV10": {"highest_filled": -5.71, "lowest_empty": -5.53}, "HSE06-D3(BJ)": {"highest_filled": -6.28, "lowest_empty": -5.19}}, "dipole_e_Å": -0.49}]}], "other_sorts_that_were_searched": [{"sort": "exchange of its Cl with the face's N–H", "equation": "N–H* + MoCl₅ → N–MoCl₄* + HCl", "outcome": "The potential ranked it behind those above, so DFT didn't follow it."}], "rates": {"about": "Rates are by transition-state theory, from each named method's energies on r²SCAN+rVV10's structures, with a value for each temperature. The spread is the range of the methods' logarithms. rev-vdW-DF2 and optB88-vdW are close kin, so their agreement shows little. Gases are ideal, with their translation, rigid rotation, symmetry number and spin. Calculated vibrations are r²SCAN+rVV10's harmonic ones, of the whole molecule and of the surface's light atoms that it engages. A small imaginary one counts as real, and any under 50 cm⁻¹ is raised to that. Estimated vibrations come from a rule of ours, which turns a gas's rigid motions into soft vibrations and is fitted to calculated ones, so their prefactors are only typical ones. On 919 calculated states, most of them outside that fit, it misses the free energy's thermal part by 12% on average (about 13-fold in a rate at 280 °C), and by far more with bulky ligands, so it's shifted to match a like calculated state where there is one. Every site is taken to cover 0.2 nm², to match the calculated one, to ignore its neighbours and to trap each molecule that strikes it while it's empty. Desorption follows from that by detailed balance. “At once” marks a constant over kT/h, about 10¹³ s⁻¹, where this theory fails and no spread is given. A reaction's rate is how fast an unreacted site is converted for good, if that were its only reaction. A product can fall back until its by-product leaves, or until a further step uses it up, which is assumed to take a second. Only the time that a site spends unreacted is counted, unless a reaction's note says otherwise, so a rate can exceed that step's. The rate includes the wait for a molecule, so it can't exceed the collisions, and methods that all reach that limit may still differ on the barrier. Tunnelling, other conformers and a weakly bound molecule's free gliding are left out, so the spread isn't the whole error. These are single steps on an ideal face, and not rates of growth.", "celsius": [150, 250, 350, 450], "gas_pressure_Pa": 10, "log10_collisions_with_a_site_per_second": [4.2, 4.1, 4.1, 4.1], "reactions": [{"equation": "Si–H* + MoCl₅ → Si–Cl* + MoHCl₄", "vibrations": "calculated and estimated", "log10_reverse_rate_constant_per_second": {"r²SCAN+rVV10": [-0.5, 2.1, 3.9, 5.2], "rev-vdW-DF2": [0.3, 2.7, 4.4, 5.6], "optB88-vdW": [0.0, 2.5, 4.2, 5.5], "HSE06-D3(BJ)": [-0.3, 2.3, 4.0, 5.3], "spread": [0.8, 0.6, 0.5, 0.4]}, "desorption_of_its_by_product": {"log10_rate_constant_per_second": {"r²SCAN+rVV10": ["at once", "at once", "at once", "at once"], "rev-vdW-DF2": ["at once", "at once", "at once", "at once"], "optB88-vdW": ["at once", "at once", "at once", "at once"], "HSE06-D3(BJ)": [12.5, "at once", "at once", "at once"]}}, "log10_chance_that_a_colliding_molecule_reacts_before_it_leaves": {"r²SCAN+rVV10": [-10.0, -9.1, -8.5, -8.1], "rev-vdW-DF2": [-11.3, -10.2, -9.4, -8.8], "optB88-vdW": [-9.9, -9.1, -8.5, -8.0], "HSE06-D3(BJ)": [-5.4, -5.5, -5.4, -5.4], "spread": [5.9, 4.7, 4.0, 3.4]}, "log10_rate_per_site_per_second_if_it_were_the_only_reaction": {"r²SCAN+rVV10": [-5.8, -5.0, -4.4, -4.0], "rev-vdW-DF2": [-7.1, -6.0, -5.3, -4.8], "optB88-vdW": [-5.7, -4.9, -4.4, -4.0], "HSE06-D3(BJ)": [-1.2, -1.3, -1.3, -1.3], "spread": [5.9, 4.7, 4.0, 3.5]}}, {"equation": "Si–H* + MoCl₅ → Si–MoCl₄* + HCl", "note": "An approximate top stands in for its transition state, so its rate is rough.", "vibrations": "calculated", "log10_rate_per_site_per_second_if_it_were_the_only_reaction": {"r²SCAN+rVV10": [-7.3, -6.0, -5.1, -4.4], "rev-vdW-DF2": [-7.9, -6.5, -5.5, -4.8], "optB88-vdW": [-6.6, -5.5, -4.7, -4.0], "HSE06-D3(BJ)": [-3.2, -2.7, -2.3, -2.0], "spread": [4.7, 3.8, 3.2, 2.8]}}]}, "notes_on_the_results": {"doubts": ["No bound state is given, since the lowest pose that seemed whole has one or more of its halogens bonded to the face, and so has reacted."]}, "run_times": ["placing of the adsorbate's starts, by geometry alone: 2 s on 4 vCPUs (AMD EPYC).", "relaxations with a learned potential, and not DFT, 2 runs (147 atoms): 1 to 48 s each on one shared H100.", "anneals by molecular dynamics, and relaxations with a learned potential, and not DFT, 3 runs (141 to 147 atoms): 35 to 45 s each on one shared H100.", "search for poses with the learned potential PET-MAD-S 1.6.0 and D3 (147 atoms): 1,499 s on 16 vCPUs (Intel Xeon).", "r²SCAN+rVV10 relaxation, with the learned potential PET-MAD choosing the steps, 13 runs (141 to 147 atoms): 51 to 1,433 s each on 16 vCPUs (AMD EPYC, Intel Xeon).", "r²SCAN+rVV10 single point, with a search for lower electronic states, 13 runs (141 to 147 atoms): 49 to 599 s each on 16 vCPUs (AMD EPYC, Intel Xeon).", "r²SCAN+rVV10 relaxation of a molecule in the DFT code, with the learned potential PET-MAD choosing the steps, 3 runs (2 to 6 atoms): 46 to 113 s each on 8 vCPUs (AMD EPYC, Intel Xeon).", "r²SCAN+rVV10 single point of a molecule in the DFT code, with a search for lower electronic states, 3 runs (2 to 6 atoms): 48 to 62 s each on 8 vCPUs (AMD EPYC, Intel Xeon).", "search for the step's paths with the learned potential PET-MAD and D3(BJ), 3 runs (147 atoms): 1,155 to 6,508 s each on 16 vCPUs (AMD EPYC, Intel Xeon).", "first guesses at the step's saddles with the learned potential PET-MAD and D3(BJ), 3 runs (147 atoms): 604 to 633 s each on 16 vCPUs (AMD EPYC).", "searches for saddles and their ends with a learned potential, and not DFT, 9 runs (147 atoms): 5 to 138 s each on one shared H100.", "turning groups about their bonds, with no energies, 3 runs: 3 s each on 4 vCPUs (Intel Xeon).", "checks of the proposed structures with the learned potential PET-MAD and D3(BJ), 3 runs (147 atoms): 269 to 400 s each on 8 vCPUs (AMD EPYC).", "r²SCAN+rVV10 search for saddles and their ends in the DFT code, with the learned potential PET-MAD choosing the steps, 2 runs (147 atoms): 3,485 to 10,470 s each on 32 vCPUs (AMD EPYC, Intel Xeon).", "rev-vdW-DF2 single point of a molecule in the DFT code, with a search for lower electronic states, 3 runs (2 to 6 atoms): 33 to 68 s each on 8 vCPUs (AMD EPYC, Intel Xeon).", "optB88-vdW single point of a molecule in the DFT code, with a search for lower electronic states, 3 runs (2 to 6 atoms): 32 to 72 s each on 8 vCPUs (AMD EPYC, Intel Xeon).", "HSE06-D3(BJ) single point of a molecule in the DFT code, with a search for lower electronic states (6 atoms): 12 s on one H200.", "HSE06-D3(BJ) single point of a molecule in the DFT code, with a search for lower electronic states (6 atoms): 33 s on 16 vCPUs (Intel Xeon).", "rev-vdW-DF2 single point, with a search for lower electronic states, 5 runs (141 to 147 atoms): 123 to 319 s each on 16 vCPUs (AMD EPYC, Intel Xeon).", "optB88-vdW single point, with a search for lower electronic states, 5 runs (141 to 147 atoms): 73 to 280 s each on 16 vCPUs (AMD EPYC, Intel Xeon).", "HSE06-D3(BJ) single point, with a search for lower electronic states, 5 runs (141 to 147 atoms): 353 to 1,791 s each on 16 vCPUs (Intel Xeon).", "rev-vdW-DF2 single points on 4 structures in the DFT code, with a search for lower electronic states (147 atoms): 388 s on 16 vCPUs (Intel Xeon).", "optB88-vdW single points on 4 structures in the DFT code, with a search for lower electronic states (147 atoms): 400 s on 16 vCPUs (Intel Xeon).", "HSE06-D3(BJ) single points on 4 structures in the DFT code, with a search for lower electronic states (147 atoms): 3,954 s on 16 vCPUs (Intel Xeon).", "search for the lowest product with the learned potential PET-MAD and D3(BJ) (147 atoms): 361 s on 16 vCPUs (AMD EPYC).", "r²SCAN+rVV10 search near a path's top in the DFT code, with the learned potential PET-MAD choosing the steps (147 atoms): 2,910 s on 16 vCPUs (Intel Xeon).", "HSE06-D3(BJ) single point of a molecule in the DFT code, with a search for lower electronic states (2 atoms): 31 s on 8 vCPUs (Intel Xeon).", "r²SCAN+rVV10 force constants by finite differences in the DFT code, 9 runs (141 to 147 atoms): 136 to 3,642 s each on 16 vCPUs (AMD EPYC, Intel Xeon).", "r²SCAN+rVV10 force constants by finite differences in the DFT code, 2 runs (2 to 6 atoms): 49 to 429 s each on 8 vCPUs (AMD EPYC).", "ωB97M-V single point, with a search for lower electronic states, 2 runs (141 to 147 atoms): 903 to 2,000 s each on 16 vCPUs (AMD EPYC).", "ωB97M-V single point of a molecule in the DFT code, with a search for lower electronic states (6 atoms): 76 s on 16 vCPUs (AMD EPYC)."]}